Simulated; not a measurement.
{"material": "amorphous AlPO₄ on 4H-SiC", "family": "amorphous insulators on GaN and silicon carbide", "design": {"channel": "4H-SiC", "host": "P", "guest": "Al", "share": 0.5, "nitrogen": 0}, "what": "one periodic stack of amorphous AlPO₄ and 4H-SiC(0001), with two interfaces", "formula": "Al18C120H24O84P18Si120", "method": "Quenched from the melt with the learned potential PET-MAD, and partly relaxed in r²SCAN with the channel's inner planes held. The barriers use this stack's line-up, HSE06 edges for the channel, and dielectric-dependent PBE0 edges for the vibrating glass. The channel is two mirrored halves, whose backs are capped with hydrogen and face each other across a gap.", "check_against_measurements": {"summary": "Barriers for holes were compared with 18 photoemission values from three groups, mostly of simple oxides on GaN. A change of insulator within one group's values was 0.63 eV off, against 1.03 eV for predicting no change, but among the metal oxides alone it was hardly better than predicting no change. Barriers for electrons failed the same check (1.6 eV off, no better than no change), and oxynitrides, the interface's own dipole and the other properties are unchecked.", "properties": {"barrier for holes": {"bar": "missed, with an error in a change of 0.63 eV, where 0.5 was allowed and predicting no change gives 1.03", "least_change_taken_as_resolved": "0.65 eV"}}, "failed": {"barrier for electrons": "an error in a change of 1.63 eV, against a bar of 0.50 and 1.60 for predicting no change"}}, "known_limit": "Against 12 measured cases on GaN and SiC, ten of this method's conduction edges were within about 0.8 eV, as often high as low. MgO's was about 3 eV too low, and that of an oxide of Al and Ti 1.5 eV too high. So a change in the barrier for electrons between insulators was no better than predicting none.", "caveats": ["By our own rule, a cell is partly crystallised if its cations' strongest Bragg peak is over half a perfect crystal's. Glassy ones have 0.15 to 0.4 of it, and some lie between.", "The hybrid's gaps of these glasses can miss those of real films by about 2 eV either way. Silica's is 9.9 eV against a measured 8.9 (Afanas'ev and Stesmans, 2000), and MgO's barriers on GaN are 2.3 eV for holes and 0.1 for electrons, against a measured 1.2 and 2.8 (Supardan and colleagues, 2019)."], "against_photoemission": "This very pair wasn't compared. In the check's Al₂O₃ on 4H-SiC, the insulator's conduction edge over the channel's valence edge is 0.82 eV below one group's measured value, and the barrier for holes is 0.71 eV above one group's measured value. In the check's Al₂Hf₂O₇ on 4H-SiC, the insulator's conduction edge over the channel's valence edge is 0.24 eV below one group's measured value, and the barrier for holes is 1.01 eV above one group's measured value. This design may miss by another amount.", "quench_ps": 13.8, "partly_crystallised": false, "strongest_bragg_peak_of_the_cations": 0.242, "barriers_ev": {"electrons": 2.283, "holes": 3.646}, "r2scan_gap_at_one_k_point_ev": 0.011, "largest_force_left_ev_angstrom": 0.065, "structure_from_learned_potential": {"lattice_angstrom": [[9.228, 5.328, 0.0], [-9.228, 5.328, 0.0], [0.0, 0.0, 48.249]], "sites_fractional": [["Si", 0.9999, 0.5011, 0.5684], ["Si", 0.1593, 0.8342, 0.5699], ["Si", 0.9975, 0.002, 0.5681], ["Si", 0.165, 0.3349, 0.5682], ["Si", 0.3323, 0.6674, 0.5687], ["Si", 0.3329, 0.1704, 0.5709], ["Si", 0.502, 0.5048, 0.569], ["Si", 0.6693, 0.8329, 0.5679], ["Si", 0.4982, 0.9979, 0.5681], ["Si", 0.6672, 0.3349, 0.5666], ["Si", 0.8255, 0.6628, 0.5674], ["Si", 0.8348, 0.1668, 0.568], ["C", 0.1658, 0.6709, 0.5555], ["C", 0.3307, 0.0006, 0.5568], ["C", 0.1676, 0.1694, 0.5555], ["C", 0.3315, 0.4999, 0.5553], ["C", 0.4993, 0.8333, 0.5553], ["C", 0.4993, 0.3341, 0.5556], ["C", 0.664, 0.6666, 0.553], ["C", 0.8326, 0.0013, 0.554], ["C", 0.6653, 0.1653, 0.5553], ["C", 0.834, 0.4994, 0.5544], ["C", 0.9965, 0.8338, 0.5554], ["C", 0.9999, 0.3348, 0.5543], ["Si", 0.1665, 0.6679, 0.5165], ["Si", 0.3323, 0.9999, 0.5168], ["Si", 0.1672, 0.1676, 0.5164], ["Si", 0.3329, 0.4998, 0.5163], ["Si", 0.4997, 0.833, 0.5163], ["Si", 0.4994, 0.3336, 0.5164], ["Si", 0.6661, 0.6666, 0.5154], ["Si", 0.8334, 1.0, 0.5158], ["Si", 0.6664, 0.166, 0.516], ["Si", 0.8336, 0.4999, 0.5158], ["Si", 0.9994, 0.8334, 0.5163], ["Si", 0.0003, 0.3336, 0.5159], ["C", 0.1667, 0.5, 0.5029], ["C", 0.3333, 0.8333, 0.5029], ["C", 0.1667, 1.0, 0.5029], ["C", 0.3333, 0.3333, 0.5029], ["C", 0.5, 0.6667, 0.5029], ["C", 0.5, 0.1667, 0.5029], ["C", 0.6667, 0.5, 0.5029], ["C", 0.8333, 0.8333, 0.5029], ["C", 0.6667, 1.0, 0.5029], ["C", 0.8333, 0.3333, 0.5029], ["C", 0.0, 0.6667, 0.5029], ["C", 0.0, 0.1667, 0.5029], ["Si", 0.1667, 0.5, 0.4636], ["Si", 0.3333, 0.8333, 0.4636], ["Si", 0.1667, 1.0, 0.4636], ["Si", 0.3333, 0.3333, 0.4636], ["Si", 0.5, 0.6667, 0.4636], ["Si", 0.5, 0.1667, 0.4636], ["Si", 0.6667, 0.5, 0.4636], ["Si", 0.8333, 0.8333, 0.4636], ["Si", 0.6667, 1.0, 0.4636], ["Si", 0.8333, 0.3333, 0.4636], ["Si", 0.0, 0.6667, 0.4636], ["Si", 0.0, 0.1667, 0.4636], ["C", 0.1667, 0.6667, 0.4505], ["C", 0.3333, 0.0, 0.4505], ["C", 0.1667, 0.1667, 0.4505], ["C", 0.3333, 0.5, 0.4505], ["C", 0.5, 0.8333, 0.4505], ["C", 0.5, 0.3333, 0.4505], ["C", 0.6667, 0.6667, 0.4505], ["C", 0.8333, 0.0, 0.4505], ["C", 0.6667, 0.1667, 0.4505], ["C", 0.8333, 0.5, 0.4505], ["C", 0.0, 0.8333, 0.4505], ["C", 0.0, 0.3333, 0.4505], ["Si", 0.1667, 0.6667, 0.4114], ["Si", 0.3333, 0.0, 0.4114], ["Si", 0.1667, 0.1667, 0.4114], ["Si", 0.3333, 0.5, 0.4114], ["Si", 0.5, 0.8333, 0.4114], ["Si", 0.5, 0.3333, 0.4114], ["Si", 0.6667, 0.6667, 0.4114], ["Si", 0.8333, 0.0, 0.4114], ["Si", 0.6667, 0.1667, 0.4114], ["Si", 0.8333, 0.5, 0.4114], ["Si", 0.0, 0.8333, 0.4114], ["Si", 0.0, 0.3333, 0.4114], ["C", 1.0, 0.5, 0.3985], ["C", 0.1667, 0.8333, 0.3985], ["C", 0.0, 0.0, 0.3985], ["C", 0.1667, 0.3333, 0.3985], ["C", 0.3333, 0.6667, 0.3985], ["C", 0.3333, 0.1667, 0.3985], ["C", 0.5, 0.5, 0.3985], ["C", 0.6667, 0.8333, 0.3985], ["C", 0.5, 1.0, 0.3985], ["C", 0.6667, 0.3333, 0.3985], ["C", 0.8333, 0.6667, 0.3985], ["C", 0.8333, 0.1667, 0.3985], ["Si", 1.0, 0.5, 0.3592], ["Si", 0.1667, 0.8333, 0.3592], ["Si", 0.0, 0.0, 0.3592], ["Si", 0.1667, 0.3333, 0.3592], ["Si", 0.3333, 0.6667, 0.3592], ["Si", 0.3333, 0.1667, 0.3592], ["Si", 0.5, 0.5, 0.3592], ["Si", 0.6667, 0.8333, 0.3592], ["Si", 0.5, 1.0, 0.3592], ["Si", 0.6667, 0.3333, 0.3592], ["Si", 0.8333, 0.6667, 0.3592], ["Si", 0.8333, 0.1667, 0.3592], ["C", 0.1667, 0.6667, 0.3462], ["C", 0.3333, 0.0, 0.3462], ["C", 0.1667, 0.1667, 0.3462], ["C", 0.3333, 0.5, 0.3462], ["C", 0.5, 0.8333, 0.3462], ["C", 0.5, 0.3333, 0.3462], ["C", 0.6667, 0.6667, 0.3462], ["C", 0.8333, 0.0, 0.3462], ["C", 0.6667, 0.1667, 0.3462], ["C", 0.8333, 0.5, 0.3462], ["C", 0.0, 0.8333, 0.3462], ["C", 0.0, 0.3333, 0.3462], ["H", 0.1667, 0.6667, 0.324], ["H", 0.3333, 0.0, 0.324], ["H", 0.1667, 0.1667, 0.324], ["H", 0.3333, 0.5, 0.324], ["H", 0.5, 0.8333, 0.324], ["H", 0.5, 0.3333, 0.324], ["H", 0.6667, 0.6667, 0.324], ["H", 0.8333, 0.0, 0.324], ["H", 0.6667, 0.1667, 0.324], ["H", 0.8333, 0.5, 0.324], ["H", 0.0, 0.8333, 0.324], ["H", 0.0, 0.3333, 0.324], ["Si", 0.9974, 0.51, 0.0016], ["Si", 0.1714, 0.8431, 0.9999], ["Si", 0.0053, 0.0029, 0.9984], ["Si", 0.1692, 0.3323, 0.0003], ["Si", 0.337, 0.6716, 0.001], ["Si", 0.3382, 0.1708, 0.0013], ["Si", 0.5024, 0.503, 0.0001], ["Si", 0.665, 0.8336, 0.998], ["Si", 0.4993, 1.0, 0.9984], ["Si", 0.6707, 0.3417, 0.0005], ["Si", 0.832, 0.6688, 0.0016], ["Si", 0.8454, 0.1797, 0.9968], ["C", 0.1689, 0.6731, 0.0125], ["C", 0.3372, 0.0033, 0.0141], ["C", 0.168, 0.1686, 0.0139], ["C", 0.333, 0.5012, 0.0129], ["C", 0.5032, 0.8373, 0.0137], ["C", 0.5041, 0.3379, 0.0135], ["C", 0.668, 0.6711, 0.0137], ["C", 0.8364, 0.0061, 0.0097], ["C", 0.6718, 0.1709, 0.0099], ["C", 0.8325, 0.5038, 0.0156], ["C", 0.0015, 0.8357, 0.0128], ["C", 0.0047, 0.3418, 0.0122], ["Si", 0.1673, 0.6683, 0.0521], ["Si", 0.334, 0.0001, 0.0524], ["Si", 0.1666, 0.1667, 0.0523], ["Si", 0.3331, 0.4999, 0.0521], ["Si", 0.5008, 0.8342, 0.0521], ["Si", 0.501, 0.3343, 0.0523], ["Si", 0.6667, 0.6676, 0.0522], ["Si", 0.8336, 0.0014, 0.0507], ["Si", 0.6678, 0.1669, 0.051], ["Si", 0.8327, 0.5005, 0.0533], ["Si", 0.0006, 0.8341, 0.052], ["Si", 0.0005, 0.3343, 0.0519], ["C", 0.1667, 0.5, 0.0651], ["C", 0.3333, 0.8333, 0.0651], ["C", 0.1667, 1.0, 0.0651], ["C", 0.3333, 0.3333, 0.0651], ["C", 0.5, 0.6667, 0.0651], ["C", 0.5, 0.1667, 0.0651], ["C", 0.6667, 0.5, 0.0651], ["C", 0.8333, 0.8333, 0.0651], ["C", 0.6667, 1.0, 0.0651], ["C", 0.8333, 0.3333, 0.0651], ["C", 0.0, 0.6667, 0.0651], ["C", 0.0, 0.1667, 0.0651], ["Si", 0.1667, 0.5, 0.1044], ["Si", 0.3333, 0.8333, 0.1044], ["Si", 0.1667, 1.0, 0.1044], ["Si", 0.3333, 0.3333, 0.1044], ["Si", 0.5, 0.6667, 0.1044], ["Si", 0.5, 0.1667, 0.1044], ["Si", 0.6667, 0.5, 0.1044], ["Si", 0.8333, 0.8333, 0.1044], ["Si", 0.6667, 1.0, 0.1044], ["Si", 0.8333, 0.3333, 0.1044], ["Si", 0.0, 0.6667, 0.1044], ["Si", 0.0, 0.1667, 0.1044], ["C", 0.1667, 0.6667, 0.1174], ["C", 0.3333, 0.0, 0.1174], ["C", 0.1667, 0.1667, 0.1174], ["C", 0.3333, 0.5, 0.1174], ["C", 0.5, 0.8333, 0.1174], ["C", 0.5, 0.3333, 0.1174], ["C", 0.6667, 0.6667, 0.1174], ["C", 0.8333, 0.0, 0.1174], ["C", 0.6667, 0.1667, 0.1174], ["C", 0.8333, 0.5, 0.1174], ["C", 0.0, 0.8333, 0.1174], ["C", 0.0, 0.3333, 0.1174], ["Si", 0.1667, 0.6667, 0.1566], ["Si", 0.3333, 0.0, 0.1566], ["Si", 0.1667, 0.1667, 0.1566], ["Si", 0.3333, 0.5, 0.1566], ["Si", 0.5, 0.8333, 0.1566], ["Si", 0.5, 0.3333, 0.1566], ["Si", 0.6667, 0.6667, 0.1566], ["Si", 0.8333, 0.0, 0.1566], ["Si", 0.6667, 0.1667, 0.1566], ["Si", 0.8333, 0.5, 0.1566], ["Si", 0.0, 0.8333, 0.1566], ["Si", 0.0, 0.3333, 0.1566], ["C", 1.0, 0.5, 0.1695], ["C", 0.1667, 0.8333, 0.1695], ["C", 0.0, 0.0, 0.1695], ["C", 0.1667, 0.3333, 0.1695], ["C", 0.3333, 0.6667, 0.1695], ["C", 0.3333, 0.1667, 0.1695], ["C", 0.5, 0.5, 0.1695], ["C", 0.6667, 0.8333, 0.1695], ["C", 0.5, 1.0, 0.1695], ["C", 0.6667, 0.3333, 0.1695], ["C", 0.8333, 0.6667, 0.1695], ["C", 0.8333, 0.1667, 0.1695], ["Si", 1.0, 0.5, 0.2087], ["Si", 0.1667, 0.8333, 0.2087], ["Si", 0.0, 0.0, 0.2087], ["Si", 0.1667, 0.3333, 0.2087], ["Si", 0.3333, 0.6667, 0.2087], ["Si", 0.3333, 0.1667, 0.2087], ["Si", 0.5, 0.5, 0.2087], ["Si", 0.6667, 0.8333, 0.2087], ["Si", 0.5, 1.0, 0.2087], ["Si", 0.6667, 0.3333, 0.2087], ["Si", 0.8333, 0.6667, 0.2087], ["Si", 0.8333, 0.1667, 0.2087], ["C", 0.1667, 0.6667, 0.2218], ["C", 0.3333, 0.0, 0.2218], ["C", 0.1667, 0.1667, 0.2218], ["C", 0.3333, 0.5, 0.2218], ["C", 0.5, 0.8333, 0.2218], ["C", 0.5, 0.3333, 0.2218], ["C", 0.6667, 0.6667, 0.2218], ["C", 0.8333, 0.0, 0.2218], ["C", 0.6667, 0.1667, 0.2218], ["C", 0.8333, 0.5, 0.2218], ["C", 0.0, 0.8333, 0.2218], ["C", 0.0, 0.3333, 0.2218], ["H", 0.1667, 0.6667, 0.244], ["H", 0.3333, 0.0, 0.244], ["H", 0.1667, 0.1667, 0.244], ["H", 0.3333, 0.5, 0.244], ["H", 0.5, 0.8333, 0.244], ["H", 0.5, 0.3333, 0.244], ["H", 0.6667, 0.6667, 0.244], ["H", 0.8333, 0.0, 0.244], ["H", 0.6667, 0.1667, 0.244], ["H", 0.8333, 0.5, 0.244], ["H", 0.0, 0.8333, 0.244], ["H", 0.0, 0.3333, 0.244], ["O", 0.6872, 0.4825, 0.8483], ["P", 0.5166, 0.0072, 0.6342], ["P", 0.5117, 0.4256, 0.8496], ["O", 0.7056, 0.3535, 0.7051], ["P", 0.0866, 0.8499, 0.6343], ["O", 0.4965, 0.9893, 0.6024], ["O", 0.3264, 0.7527, 0.7412], ["O", 0.967, 0.5261, 0.9686], ["O", 0.3417, 0.5866, 0.7868], ["O", 0.8723, 0.2591, 0.6829], ["O", 0.1475, 0.3366, 0.6037], ["Al", 0.7125, 0.3771, 0.7766], ["O", 0.3364, 0.1666, 0.9686], ["O", 0.0374, 0.1691, 0.766], ["P", 0.3718, 0.3078, 0.7003], ["Al", 0.2546, 0.5939, 0.9133], ["Al", 0.0367, 0.8888, 0.8085], ["O", 0.5913, 0.3563, 0.75], ["O", 0.5298, 0.7352, 0.6958], ["P", 0.22, 0.7674, 0.7229], ["O", 0.9914, 0.1433, 0.7054], ["O", 0.6442, 0.8094, 0.965], ["O", 0.4423, 0.212, 0.7099], ["O", 0.9187, 0.9536, 0.7973], ["O", 0.3105, 0.2501, 0.672], ["Al", 0.6709, 0.6705, 0.6172], ["O", 0.0138, 0.5008, 0.6016], ["O", 0.3483, 0.6858, 0.9672], ["O", 0.434, 0.2825, 0.8288], ["O", 0.1694, 0.7725, 0.6505], ["O", 0.1074, 0.4681, 0.938], ["P", 0.9101, 0.0838, 0.7861], ["O", 0.6507, 0.692, 0.6511], ["Al", 0.3146, 0.8817, 0.7985], ["O", 0.3287, 0.0873, 0.8652], ["O", 0.2176, 0.9012, 0.7195], ["O", 0.2333, 0.0916, 0.9173], ["O", 0.1738, 0.0579, 0.8247], ["O", 0.1439, 0.8403, 0.6041], ["O", 0.4663, 0.3623, 0.8787], ["Al", 0.329, 0.8327, 0.9494], ["O", 0.915, 0.1847, 0.8095], ["P", 0.4423, 0.6009, 0.7141], ["Al", 0.9579, 0.3318, 0.8318], ["Al", 0.4978, 0.6534, 0.9497], ["O", 0.775, 0.9904, 0.6772], ["O", 0.9345, 0.7652, 0.6416], ["O", 0.1448, 0.4474, 0.8233], ["O", 0.0661, 0.6387, 0.735], ["P", 0.1348, 0.6426, 0.6688], ["O", 0.8237, 0.6477, 0.9674], ["O", 0.512, 0.5203, 0.6018], ["O", 0.0037, 0.0221, 0.6011], ["P", 0.6627, 0.3102, 0.6317], ["O", 0.149, 0.8554, 0.788], ["O", 0.6786, 0.8252, 0.6006], ["O", 0.4919, 0.4704, 0.7021], ["Al", 0.1663, 0.5099, 0.6169], ["O", 0.5342, 0.8904, 0.6471], ["O", 0.6972, 0.3744, 0.9667], ["O", 0.166, 0.5374, 0.6531], ["O", 0.53, 0.3055, 0.6429], ["Al", 0.9914, 0.1601, 0.6173], ["O", 0.2611, 0.7186, 0.8179], ["Al", 0.6304, 0.8209, 0.6664], ["P", 0.9081, 0.1381, 0.6793], ["O", 0.2423, 0.704, 0.694], ["O", 0.1517, 0.3037, 0.9655], ["O", 0.4832, 0.5371, 0.8392], ["O", 0.9507, 0.2597, 0.8656], ["O", 0.8686, 0.4206, 0.7556], ["O", 0.418, 0.6039, 0.9186], ["O", 0.1613, 0.0054, 0.6439], ["P", 0.0404, 0.3118, 0.9453], ["O", 0.3178, 0.6527, 0.602], ["O", 0.5274, 0.6608, 0.7432], ["O", 0.5932, 0.1294, 0.7364], ["O", 0.9199, 0.7141, 0.8293], ["O", 0.1624, 0.467, 0.8864], ["O", 0.0015, 0.1727, 0.6531], ["P", 0.0292, 0.4999, 0.7521], ["O", 0.7675, 0.0308, 0.77], ["O", 0.4014, 0.0276, 0.6474], ["O", 0.1885, 0.863, 0.9654], ["O", 0.3339, 0.1762, 0.6039], ["Al", 0.3041, 0.197, 0.8892], ["O", 0.2704, 0.7604, 0.9178], ["P", 0.0789, 0.3037, 0.8851], ["O", 0.0265, 0.0018, 0.9655], ["Al", 0.6265, 0.0731, 0.7706], ["O", 0.8332, 0.5167, 0.9234], ["O", 0.7502, 0.5219, 0.7979], ["O", 0.9878, 0.5708, 0.6825], ["Al", 0.445, 0.7326, 0.7639], ["O", 0.0932, 0.5498, 0.7818], ["Al", 0.1899, 0.0349, 0.9499], ["P", 0.8183, 0.5502, 0.8268], ["O", 0.4799, 0.9802, 0.9653], ["O", 0.1677, 0.2359, 0.8771], ["O", 0.7969, 0.4204, 0.6463], ["Al", 0.0917, 0.247, 0.7332], ["O", 0.8921, 0.2259, 0.9617], ["O", 0.3983, 0.0378, 0.8189], ["O", 0.6602, 0.1608, 0.6379], ["O", 0.8005, 0.6417, 0.5996], ["Al", 0.3401, 0.1583, 0.6409], ["P", 0.5879, 0.2622, 0.7259], ["P", 0.8292, 0.5158, 0.9533], ["O", 0.0145, 0.2318, 0.9164], ["Al", 0.8369, 0.3984, 0.6802], ["O", 0.0865, 0.413, 0.7377], ["P", 0.2186, 0.5757, 0.8043], ["P", 0.3296, 0.1122, 0.8344], ["O", 0.4768, 0.8995, 0.7805], ["O", 0.2624, 0.2818, 0.7231], ["O", 0.8928, 0.4587, 0.8312], ["O", 0.8495, 0.1686, 0.6012], ["O", 0.4968, 0.5099, 0.9673], ["O", 0.6684, 0.2169, 0.7916], ["O", 0.6774, 0.3305, 0.6005]]}, "structure_after_r2scan": {"lattice_angstrom": [[9.228, 5.328, 0.0], [-9.228, 5.328, 0.0], [0.0, 0.0, 48.249]], "sites_fractional": [["Si", 0.9996, 0.4987, 0.5682], ["Si", 0.1596, 0.8309, 0.5699], ["Si", 0.9976, 0.9991, 0.568], ["Si", 0.1643, 0.3317, 0.5677], ["Si", 0.3321, 0.6645, 0.5686], ["Si", 0.3327, 0.167, 0.5709], ["Si", 0.5001, 0.5007, 0.5685], ["Si", 0.6688, 0.8309, 0.5679], ["Si", 0.4983, 0.9947, 0.5682], ["Si", 0.667, 0.332, 0.567], ["Si", 0.8263, 0.6608, 0.5674], ["Si", 0.8346, 0.1644, 0.568], ["C", 0.1651, 0.6682, 0.5554], ["C", 0.3303, 0.9972, 0.557], ["C", 0.1671, 0.1661, 0.5555], ["C", 0.3302, 0.4969, 0.5551], ["C", 0.4984, 0.8301, 0.5553], ["C", 0.4987, 0.3307, 0.5558], ["C", 0.6625, 0.6635, 0.553], ["C", 0.8316, 0.998, 0.5541], ["C", 0.6645, 0.1626, 0.5556], ["C", 0.8328, 0.4966, 0.5546], ["C", 0.996, 0.8306, 0.5555], ["C", 0.9987, 0.3318, 0.5543], ["Si", 0.1669, 0.6677, 0.5164], ["Si", 0.3327, 0.9996, 0.5169], ["Si", 0.1675, 0.1674, 0.5163], ["Si", 0.3331, 0.4996, 0.5161], ["Si", 0.5, 0.8327, 0.5162], ["Si", 0.4997, 0.3333, 0.5164], ["Si", 0.6665, 0.6666, 0.5153], ["Si", 0.8334, 0.9998, 0.5158], ["Si", 0.6666, 0.1658, 0.5161], ["Si", 0.8337, 0.4998, 0.5158], ["Si", 0.9996, 0.8331, 0.5163], ["Si", 0.0002, 0.3333, 0.5158], ["C", 0.1667, 0.5, 0.5029], ["C", 0.3333, 0.8333, 0.5029], ["C", 0.1667, 1.0, 0.5029], ["C", 0.3333, 0.3333, 0.5029], ["C", 0.5, 0.6667, 0.5029], ["C", 0.5, 0.1667, 0.5029], ["C", 0.6667, 0.5, 0.5029], ["C", 0.8333, 0.8333, 0.5029], ["C", 0.6667, 1.0, 0.5029], ["C", 0.8333, 0.3333, 0.5029], ["C", 0.0, 0.6667, 0.5029], ["C", 0.0, 0.1667, 0.5029], ["Si", 0.1667, 0.5, 0.4636], ["Si", 0.3333, 0.8333, 0.4636], ["Si", 0.1667, 1.0, 0.4636], ["Si", 0.3333, 0.3333, 0.4636], ["Si", 0.5, 0.6667, 0.4636], ["Si", 0.5, 0.1667, 0.4636], ["Si", 0.6667, 0.5, 0.4636], ["Si", 0.8333, 0.8333, 0.4636], ["Si", 0.6667, 1.0, 0.4636], ["Si", 0.8333, 0.3333, 0.4636], ["Si", 0.0, 0.6667, 0.4636], ["Si", 0.0, 0.1667, 0.4636], ["C", 0.1667, 0.6667, 0.4505], ["C", 0.3333, 0.0, 0.4505], ["C", 0.1667, 0.1667, 0.4505], ["C", 0.3333, 0.5, 0.4505], ["C", 0.5, 0.8333, 0.4505], ["C", 0.5, 0.3333, 0.4505], ["C", 0.6667, 0.6667, 0.4505], ["C", 0.8333, 0.0, 0.4505], ["C", 0.6667, 0.1667, 0.4505], ["C", 0.8333, 0.5, 0.4505], ["C", 0.0, 0.8333, 0.4505], ["C", 0.0, 0.3333, 0.4505], ["Si", 0.1667, 0.6667, 0.4114], ["Si", 0.3333, 0.0, 0.4114], ["Si", 0.1667, 0.1667, 0.4114], ["Si", 0.3333, 0.5, 0.4114], ["Si", 0.5, 0.8333, 0.4114], ["Si", 0.5, 0.3333, 0.4114], ["Si", 0.6667, 0.6667, 0.4114], ["Si", 0.8333, 0.0, 0.4114], ["Si", 0.6667, 0.1667, 0.4114], ["Si", 0.8333, 0.5, 0.4114], ["Si", 0.0, 0.8333, 0.4114], ["Si", 0.0, 0.3333, 0.4114], ["C", 1.0, 0.5, 0.3985], ["C", 0.1667, 0.8333, 0.3985], ["C", 0.0, 0.0, 0.3985], ["C", 0.1667, 0.3333, 0.3985], ["C", 0.3333, 0.6667, 0.3985], ["C", 0.3333, 0.1667, 0.3985], ["C", 0.5, 0.5, 0.3985], ["C", 0.6667, 0.8333, 0.3985], ["C", 0.5, 1.0, 0.3985], ["C", 0.6667, 0.3333, 0.3985], ["C", 0.8333, 0.6667, 0.3985], ["C", 0.8333, 0.1667, 0.3985], ["Si", 1.0, 0.5, 0.3592], ["Si", 0.1667, 0.8333, 0.3592], ["Si", 0.0, 0.0, 0.3592], ["Si", 0.1667, 0.3333, 0.3592], ["Si", 0.3333, 0.6667, 0.3592], ["Si", 0.3333, 0.1667, 0.3592], ["Si", 0.5, 0.5, 0.3592], ["Si", 0.6667, 0.8333, 0.3592], ["Si", 0.5, 1.0, 0.3592], ["Si", 0.6667, 0.3333, 0.3592], ["Si", 0.8333, 0.6667, 0.3592], ["Si", 0.8333, 0.1667, 0.3592], ["C", 0.1667, 0.6667, 0.3462], ["C", 0.3333, 0.0, 0.3462], ["C", 0.1667, 0.1667, 0.3462], ["C", 0.3333, 0.5, 0.3462], ["C", 0.5, 0.8333, 0.3462], ["C", 0.5, 0.3333, 0.3462], ["C", 0.6667, 0.6667, 0.3462], ["C", 0.8333, 0.0, 0.3462], ["C", 0.6667, 0.1667, 0.3462], ["C", 0.8333, 0.5, 0.3462], ["C", 0.0, 0.8333, 0.3462], ["C", 0.0, 0.3333, 0.3462], ["H", 0.1667, 0.6667, 0.324], ["H", 0.3333, 0.0, 0.324], ["H", 0.1667, 0.1667, 0.324], ["H", 0.3333, 0.5, 0.324], ["H", 0.5, 0.8333, 0.324], ["H", 0.5, 0.3333, 0.324], ["H", 0.6667, 0.6667, 0.324], ["H", 0.8333, 0.0, 0.324], ["H", 0.6667, 0.1667, 0.324], ["H", 0.8333, 0.5, 0.324], ["H", 0.0, 0.8333, 0.324], ["H", 0.0, 0.3333, 0.324], ["Si", 0.9966, 0.5071, 0.0018], ["Si", 0.1698, 0.8393, 0.0004], ["Si", 0.0043, 0.0008, 0.9986], ["Si", 0.1687, 0.3312, 0.0008], ["Si", 0.3357, 0.6691, 0.0011], ["Si", 0.3365, 0.1691, 0.001], ["Si", 0.5012, 0.5013, 1.0], ["Si", 0.6642, 0.8317, 0.998], ["Si", 0.4974, 0.9975, 0.9981], ["Si", 0.6697, 0.3393, 0.0003], ["Si", 0.8316, 0.6666, 0.0015], ["Si", 0.8437, 0.1761, 0.9971], ["C", 0.1679, 0.6702, 0.0127], ["C", 0.336, 0.0017, 0.014], ["C", 0.167, 0.167, 0.0139], ["C", 0.3325, 0.4997, 0.013], ["C", 0.502, 0.8354, 0.0135], ["C", 0.5029, 0.3358, 0.0131], ["C", 0.6675, 0.6691, 0.0134], ["C", 0.8352, 0.0036, 0.0098], ["C", 0.6702, 0.1683, 0.0096], ["C", 0.8315, 0.5015, 0.0154], ["C", 0.0002, 0.8335, 0.0128], ["C", 0.0033, 0.3392, 0.0123], ["Si", 0.1672, 0.6678, 0.0522], ["Si", 0.334, 0.0001, 0.0523], ["Si", 0.1667, 0.1665, 0.0523], ["Si", 0.3332, 0.4998, 0.0521], ["Si", 0.5008, 0.8341, 0.052], ["Si", 0.5009, 0.3341, 0.0521], ["Si", 0.6668, 0.6673, 0.052], ["Si", 0.8335, 0.0009, 0.0508], ["Si", 0.6674, 0.1664, 0.0509], ["Si", 0.8326, 0.5003, 0.0532], ["Si", 0.0003, 0.8337, 0.052], ["Si", 0.0004, 0.334, 0.0519], ["C", 0.1667, 0.5, 0.0651], ["C", 0.3333, 0.8333, 0.0651], ["C", 0.1667, 1.0, 0.0651], ["C", 0.3333, 0.3333, 0.0651], ["C", 0.5, 0.6667, 0.0651], ["C", 0.5, 0.1667, 0.0651], ["C", 0.6667, 0.5, 0.0651], ["C", 0.8333, 0.8333, 0.0651], ["C", 0.6667, 1.0, 0.0651], ["C", 0.8333, 0.3333, 0.0651], ["C", 0.0, 0.6667, 0.0651], ["C", 0.0, 0.1667, 0.0651], ["Si", 0.1667, 0.5, 0.1044], ["Si", 0.3333, 0.8333, 0.1044], ["Si", 0.1667, 1.0, 0.1044], ["Si", 0.3333, 0.3333, 0.1044], ["Si", 0.5, 0.6667, 0.1044], ["Si", 0.5, 0.1667, 0.1044], ["Si", 0.6667, 0.5, 0.1044], ["Si", 0.8333, 0.8333, 0.1044], ["Si", 0.6667, 1.0, 0.1044], ["Si", 0.8333, 0.3333, 0.1044], ["Si", 0.0, 0.6667, 0.1044], ["Si", 0.0, 0.1667, 0.1044], ["C", 0.1667, 0.6667, 0.1174], ["C", 0.3333, 0.0, 0.1174], ["C", 0.1667, 0.1667, 0.1174], ["C", 0.3333, 0.5, 0.1174], ["C", 0.5, 0.8333, 0.1174], ["C", 0.5, 0.3333, 0.1174], ["C", 0.6667, 0.6667, 0.1174], ["C", 0.8333, 0.0, 0.1174], ["C", 0.6667, 0.1667, 0.1174], ["C", 0.8333, 0.5, 0.1174], ["C", 0.0, 0.8333, 0.1174], ["C", 0.0, 0.3333, 0.1174], ["Si", 0.1667, 0.6667, 0.1566], ["Si", 0.3333, 0.0, 0.1566], ["Si", 0.1667, 0.1667, 0.1566], ["Si", 0.3333, 0.5, 0.1566], ["Si", 0.5, 0.8333, 0.1566], ["Si", 0.5, 0.3333, 0.1566], ["Si", 0.6667, 0.6667, 0.1566], ["Si", 0.8333, 0.0, 0.1566], ["Si", 0.6667, 0.1667, 0.1566], ["Si", 0.8333, 0.5, 0.1566], ["Si", 0.0, 0.8333, 0.1566], ["Si", 0.0, 0.3333, 0.1566], ["C", 1.0, 0.5, 0.1695], ["C", 0.1667, 0.8333, 0.1695], ["C", 0.0, 0.0, 0.1695], ["C", 0.1667, 0.3333, 0.1695], ["C", 0.3333, 0.6667, 0.1695], ["C", 0.3333, 0.1667, 0.1695], ["C", 0.5, 0.5, 0.1695], ["C", 0.6667, 0.8333, 0.1695], ["C", 0.5, 1.0, 0.1695], ["C", 0.6667, 0.3333, 0.1695], ["C", 0.8333, 0.6667, 0.1695], ["C", 0.8333, 0.1667, 0.1695], ["Si", 1.0, 0.5, 0.2087], ["Si", 0.1667, 0.8333, 0.2087], ["Si", 0.0, 0.0, 0.2087], ["Si", 0.1667, 0.3333, 0.2087], ["Si", 0.3333, 0.6667, 0.2087], ["Si", 0.3333, 0.1667, 0.2087], ["Si", 0.5, 0.5, 0.2087], ["Si", 0.6667, 0.8333, 0.2087], ["Si", 0.5, 1.0, 0.2087], ["Si", 0.6667, 0.3333, 0.2087], ["Si", 0.8333, 0.6667, 0.2087], ["Si", 0.8333, 0.1667, 0.2087], ["C", 0.1667, 0.6667, 0.2218], ["C", 0.3333, 0.0, 0.2218], ["C", 0.1667, 0.1667, 0.2218], ["C", 0.3333, 0.5, 0.2218], ["C", 0.5, 0.8333, 0.2218], ["C", 0.5, 0.3333, 0.2218], ["C", 0.6667, 0.6667, 0.2218], ["C", 0.8333, 0.0, 0.2218], ["C", 0.6667, 0.1667, 0.2218], ["C", 0.8333, 0.5, 0.2218], ["C", 0.0, 0.8333, 0.2218], ["C", 0.0, 0.3333, 0.2218], ["H", 0.1667, 0.6667, 0.244], ["H", 0.3333, 0.0, 0.244], ["H", 0.1667, 0.1667, 0.244], ["H", 0.3333, 0.5, 0.244], ["H", 0.5, 0.8333, 0.244], ["H", 0.5, 0.3333, 0.244], ["H", 0.6667, 0.6667, 0.244], ["H", 0.8333, 0.0, 0.244], ["H", 0.6667, 0.1667, 0.244], ["H", 0.8333, 0.5, 0.244], ["H", 0.0, 0.8333, 0.244], ["H", 0.0, 0.3333, 0.244], ["O", 0.696, 0.4431, 0.8492], ["P", 0.5159, 0.9961, 0.6343], ["P", 0.5212, 0.3887, 0.8502], ["O", 0.7079, 0.3282, 0.7057], ["P", 0.0867, 0.8375, 0.6346], ["O", 0.497, 0.9794, 0.6026], ["O", 0.3293, 0.6977, 0.7401], ["O", 0.9677, 0.5207, 0.9686], ["O", 0.3488, 0.5484, 0.7877], ["O", 0.8841, 0.2488, 0.684], ["O", 0.147, 0.3317, 0.6034], ["Al", 0.7162, 0.3404, 0.7779], ["O", 0.3305, 0.1616, 0.9683], ["O", 0.0338, 0.1288, 0.7654], ["P", 0.3745, 0.2826, 0.7015], ["Al", 0.2499, 0.5828, 0.9133], ["Al", 0.0424, 0.8528, 0.8099], ["O", 0.5968, 0.3259, 0.7512], ["O", 0.5477, 0.7197, 0.6973], ["P", 0.2266, 0.7317, 0.7245], ["O", 0.9993, 0.1226, 0.7045], ["O", 0.6419, 0.8075, 0.965], ["O", 0.4466, 0.1893, 0.7105], ["O", 0.9253, 0.9182, 0.7979], ["O", 0.312, 0.232, 0.6733], ["Al", 0.6632, 0.6624, 0.6165], ["O", 0.0127, 0.4972, 0.6015], ["O", 0.3438, 0.6795, 0.967], ["O", 0.4426, 0.2433, 0.83], ["O", 0.1708, 0.7614, 0.6516], ["O", 0.0988, 0.4568, 0.9365], ["P", 0.9113, 0.0453, 0.7866], ["O", 0.6448, 0.6781, 0.6507], ["Al", 0.3182, 0.8438, 0.8005], ["O", 0.3293, 0.0531, 0.867], ["O", 0.2375, 0.8725, 0.7248], ["O", 0.2345, 0.0605, 0.9177], ["O", 0.1809, 0.0228, 0.8255], ["O", 0.1433, 0.8298, 0.6045], ["O", 0.4758, 0.3293, 0.8795], ["Al", 0.3239, 0.8257, 0.9492], ["O", 0.9191, 0.1484, 0.8097], ["P", 0.4666, 0.5811, 0.7139], ["Al", 0.9641, 0.2948, 0.8326], ["Al", 0.4954, 0.6518, 0.95], ["O", 0.7782, 0.9797, 0.6769], ["O", 0.9351, 0.7495, 0.6422], ["O", 0.1506, 0.4069, 0.8233], ["O", 0.0709, 0.6047, 0.736], ["P", 0.1323, 0.6276, 0.6691], ["O", 0.8248, 0.6437, 0.9672], ["O", 0.5066, 0.5127, 0.6015], ["O", 0.0028, 0.0156, 0.6012], ["P", 0.6621, 0.2998, 0.6322], ["O", 0.1539, 0.8173, 0.7897], ["O", 0.6739, 0.8192, 0.6007], ["O", 0.4988, 0.4493, 0.7026], ["Al", 0.1643, 0.5037, 0.6162], ["O", 0.5333, 0.8799, 0.6479], ["O", 0.6975, 0.371, 0.9664], ["O", 0.1585, 0.5211, 0.6526], ["O", 0.529, 0.2936, 0.6436], ["Al", 0.993, 0.1556, 0.6167], ["O", 0.2699, 0.6802, 0.8192], ["Al", 0.634, 0.8122, 0.666], ["P", 0.9152, 0.1253, 0.6791], ["O", 0.243, 0.68, 0.6939], ["O", 0.1533, 0.3048, 0.966], ["O", 0.495, 0.4997, 0.8388], ["O", 0.9601, 0.2314, 0.8665], ["O", 0.8743, 0.3849, 0.7573], ["O", 0.4182, 0.603, 0.9184], ["O", 0.1597, 0.9928, 0.6443], ["P", 0.0396, 0.3038, 0.9456], ["O", 0.3165, 0.6478, 0.6019], ["O", 0.5324, 0.6233, 0.7439], ["O", 0.5966, 0.0993, 0.7362], ["O", 0.9257, 0.678, 0.8302], ["O", 0.1676, 0.4485, 0.8866], ["O", 0.005, 0.1609, 0.6526], ["P", 0.0346, 0.4663, 0.7534], ["O", 0.7653, 0.9887, 0.7712], ["O", 0.3994, 0.0149, 0.6472], ["O", 0.1841, 0.8547, 0.9657], ["O", 0.3332, 0.1686, 0.604], ["Al", 0.3097, 0.1692, 0.8905], ["O", 0.2659, 0.75, 0.9176], ["P", 0.0887, 0.2851, 0.8865], ["O", 0.0246, 0.9986, 0.9656], ["Al", 0.6264, 0.0355, 0.7707], ["O", 0.8374, 0.5123, 0.9234], ["O", 0.7557, 0.4864, 0.7988], ["O", 0.9868, 0.5579, 0.6834], ["Al", 0.447, 0.6949, 0.765], ["O", 0.1032, 0.5184, 0.7826], ["Al", 0.1851, 0.0223, 0.9507], ["P", 0.8257, 0.5142, 0.8275], ["O", 0.4742, 0.9734, 0.965], ["O", 0.1819, 0.221, 0.8792], ["O", 0.7967, 0.4068, 0.6472], ["Al", 0.093, 0.2154, 0.7338], ["O", 0.8915, 0.2185, 0.9614], ["O", 0.4021, 0.9955, 0.8218], ["O", 0.6591, 0.1496, 0.6383], ["O", 0.7965, 0.6388, 0.5996], ["Al", 0.3389, 0.145, 0.6405], ["P", 0.5931, 0.2345, 0.7267], ["P", 0.8308, 0.5118, 0.9533], ["O", 0.0235, 0.2181, 0.9176], ["Al", 0.8404, 0.3824, 0.6806], ["O", 0.0932, 0.3816, 0.7386], ["P", 0.2256, 0.5379, 0.8052], ["P", 0.3348, 0.0747, 0.8362], ["O", 0.4742, 0.8615, 0.78], ["O", 0.2704, 0.2638, 0.7247], ["O", 0.9017, 0.4236, 0.831], ["O", 0.8501, 0.1639, 0.6013], ["O", 0.4939, 0.5077, 0.9671], ["O", 0.6662, 0.177, 0.7918], ["O", 0.6768, 0.3246, 0.6012]]}, "definitions": "The barrier for holes is the channel's valence edge less the insulator's, and that for electrons is the insulator's conduction edge less the channel's. By our own rule, the glass's valence edge passes over one filled level for every 20 anions, which in oxides usually puts it 0.2 to 0.7 eV under the highest, and with nitrogen can put it further. Its conduction edge passes over up to as many empty levels that are spread over fewer than ten atoms.", "run_times": ["r²SCAN and HSE06 on the channel's crystal (8 atoms): 8 s on 16 vCPUs (Intel Xeon).", "melt, quench and vibrations of the glass with PET-MAD, 6 runs (114 atoms): 1,860 to 2,666 s each on 4 vCPUs (AMD EPYC, Intel Xeon).", "r²SCAN relaxation of the glass in the DFT code, 6 runs (114 atoms): 264 to 468 s each on 16 vCPUs (AMD EPYC, Intel Xeon).", "levels of the glass in the DFT code, once with HSE06 and twice with dielectric-dependent PBE0, 6 runs (114 atoms): 201 to 422 s each on 16 vCPUs (AMD EPYC).", "melt and quench of the insulator on the channel with PET-MAD, 10 runs (288 atoms): 722 to 8,036 s each on 16 vCPUs (AMD EPYC, Intel Xeon).", "r²SCAN relaxation of the stack in the DFT code, 10 runs (384 atoms): 205 to 614 s each on 16 vCPUs (AMD EPYC, Intel Xeon)."]}